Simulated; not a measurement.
{"formula": "CrMn2AlB4", "space_group": "Pmmm", "property": "relaxed structure and formation energy", "method": {"name": "r²SCAN", "program": "dft", "known_error": "On magnetic metals in our tests, it missed measured formation enthalpies by 0.08 eV per atom and volumes by 2% on average. Its competing phases and elements may have used any of our builds. Put on one zero, their energies agreed within 0.13 meV per atom in nine of ten, but about one magnetic run in fifty ended in another state."}, "notes": ["A learned potential took the relaxation's first steps, and DFT finished it. No distortion of lower symmetry was looked for, except any that an order of spins or orbitals brings, so the crystal may be unstable against one.", "The hull is built from a list of measured and predicted phases of these elements, in the same method. Most of those were relaxed by a learned potential and then loosely by DFT, which in a few left the potential's cell as it was.", "In our tests the cohesive energies of 22 transition metals missed by 0.4 eV per atom on average, and a compound carries its elements' errors in proportion.", "The states at the Fermi level are averaged over about 0.1 eV.", "A label such as B1 counts that element's sites, in the structure's order.", "Our list of phases has no other structure of this formula, so none was compared.", "r²SCAN puts the magnetic metals Cr, Fe and Co too low in energy beside many of their compounds, so one that has been made can seem unstable, most of all where that element is among its competing phases. In our tests, the formation energies of CoSb, Co₂P, Zr₂Co, HfCo₂, FeGe, FeSi and Cr₃Si lay about 0.1 to 0.2 eV per atom above measured ones, but those of Pt's alloys with Cr or Fe (CrPt₃, FePt, FePt₃ and Fe₃Pt) lay about as far below.", "r²SCAN can give a metal moments that are too large, or that the real one lacks, and can choose the wrong order."], "structure": {"cell": {"a": 2.968, "b": 2.982, "c": 8.119}, "sites": [["Cr", "1a", 0, 0, 0], ["Mn", "2r", 0, 0.5, 0.3029], ["Al", "1d", 0.5, 0, 0.5], ["B", "2s", 0.5, 0, 0.2185], ["B", "2t", 0.5, 0.5, 0.1071]], "relaxed_in": "r²SCAN", "before_relaxation": {"source": "a calculated one, made by putting other elements into a structure from the Materials Project or the Crystallography Open Database and relaxing it with the learned potential PET-OMat", "space_group": "Pmmm", "cell": {"a": 2.851, "b": 2.934, "c": 8.091}, "sites": [["Cr", "1a", 0, 0, 0], ["Mn", "2r", 0, 0.5, 0.301], ["Al", "1d", 0.5, 0, 0.5], ["B", "2s", 0.5, 0, 0.2214], ["B", "2t", 0.5, 0.5, 0.1076]]}}, "values": {"formation_energy_eV_per_atom": -0.395, "energy_above_hull_meV_per_atom": 0, "cohesive_energy_eV_per_atom": 5.18, "band_gap_eV": 0.0, "states_at_fermi_level_per_eV_per_atom": 0.32, "unenhanced_sommerfeld_coefficient_mJ_per_K2_per_mol_of_atoms": 0.76, "density_g_per_cm3": 5.36, "volume_Å3_per_atom": 8.98, "magnetic_order": "antiferromagnetic", "kind_of_order_is_decided_in_this_method": true, "net_moment_μB_per_formula_unit": 0.0, "dimensions_of_bonding": 3, "is_polar": false, "nearest_neighbours_Å": {"B–B": 1.74, "Mn–B": 2.17, "Cr–B": 2.28, "Al–B": 2.29}, "neighbours": {"Cr": "12 B (8 at 2.28 and 4 at 2.31 Å), 4 Mn at 2.88 Å and 4 Cr (2 at 2.97 and 2 at 2.98 Å)", "Mn": "6 B (2 at 2.17 and 4 at 2.21 Å), 4 Al at 2.64 Å, 2 Cr at 2.88 Å and 4 Mn (2 at 2.97 and 2 at 2.98 Å)", "Al": "2 B at 2.29 Å (180° apart), 8 Mn at 2.64 Å and 4 Al (2 at 2.97 and 2 at 2.98 Å)", "B1": "2 B at 1.74 Å (118° apart), 4 Mn at 2.21 Å, 1 Al at 2.29 Å and 2 Cr at 2.31 Å", "B2": "3 B at 1.74 Å, 2 Mn at 2.17 Å and 4 Cr at 2.28 Å"}, "lowest_mixture_of_other_formulas": [{"formula": "Mn3AlB4", "space_group": "Pmmm", "share_of_atoms": 0.667, "formation_energy_eV_per_atom": -0.385, "structure_is_by_analogy": true}, {"formula": "Cr3AlB4", "space_group": "Pmmm", "share_of_atoms": 0.333, "formation_energy_eV_per_atom": -0.381, "structure_is_from": "the Materials Project"}], "energy_above_that_mixture_meV_per_atom": -11}, "notes_on_the_results": {"notes": ["The formation energy is relative to antiferromagnetic bcc Cr, antiferromagnetic δ-Mn (lower in r²SCAN than its usual form), fcc Al and α-rhombohedral B."]}, "run_times": {"relaxation_and_ground_state": ["The learned potential PET-OMat, first guess at the structure, which DFT may not use (8 atoms): 9 s on 4 vCPUs (Intel Xeon).", "r²SCAN single point, 19 runs: from 7 s (8 atoms, 432 k-points, light settings) to 18 s (16 atoms, 216 k-points, spin-polarised, light settings) on 4 vCPUs (AMD EPYC), summing to 4.2 min.", "r²SCAN single point, 15 runs (spin-polarised): from 6 s (16 atoms, 240 k-points, light settings) to 12 s (8 atoms, 1,152 k-points) on 16 vCPUs (AMD EPYC), summing to 2.0 min.", "r²SCAN relaxation, 5 runs (spin-polarised): from 11 s (8 atoms, 528 k-points, 4 steps) to 23 s (16 atoms, 288 k-points, 8 steps) on 16 vCPUs (AMD EPYC), summing to 86 s.", "r²SCAN single point with band energies (16 atoms, 576 k-points, bands at 282 k-points, spin-polarised): 59 s on 16 vCPUs (AMD EPYC).", "Together these used 88 vCPU-minutes."]}}